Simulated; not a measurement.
{"what": "The passage of one Cr atom through monolayer 1T-SnS₂ with one S vacancy in the upper face.", "series": ["Metals through monolayer 1T-SnS₂ with one S vacancy in the upper face (the metal changes)", "Cr through openings in monolayer 1T-SnS₂ (the opening changes)", "Cr through sheets with one chalcogen vacancy in the upper face (the sheet changes)"], "method": "Plane-wave PAW DFT in our DFT code, with a smooth cutoff about 480 eV, Gaussian smearing of 0.01 eV, a dipole correction and a search for lower electronic states at each minimum and top. Structures, and every value that names no other method, are from r²SCAN+rVV10 on Γ alone, at its own lattice constant. The values of HSE06+rVV10, rev-vdW-DF2, RPBE are single points at those structures, and not their own minima or saddles. HSE06's rVV10 has our DFT code's own fitted damping. RPBE has no dispersion. Each value under energies includes the change that r²SCAN+rVV10 gave on a Γ-centred 3×3 k-mesh. The periodic cell is neutral, with one guest, and the sheet free-standing, with no substrate, metal film or field. Energies are static, with no zero-point or thermal terms, and with collinear spin and no spin–orbit coupling.", "search": "The learned potential PET-MAD-S 1.6 proposed the structures: it dropped the atom on up to ten spots of each face (or of one, where they're alike) and put it at 16 random places in the sheet, all within 2.7 Å of the defect's middle, and relaxed 14 ways through, of which 1 had its minima relaxed in DFT. The minima and tops given here were then relaxed in r²SCAN+rVV10, with every atom free and the cell fixed, the tops by a climbing elastic band. The atom was also dropped into the widest channel, and straight over the potential's best landing, in r²SCAN+rVV10 itself. The path is the lowest over all those hops, which may be joined through copies by symmetry. Hops that looked far lower than the highest weren't climbed. No path was tried on which the atom stays behind in place of one of the sheet's, so a lower route may exist.", "lab_check": "The barriers are unchecked, as we found no measured one for a metal's passage through a known opening. Against related measurements, mostly on supported sheets or bulk crystals, r²SCAN+rVV10 missed two of our marks. Taking a top under the free atom's energy plus 0.3 eV as passable, it gave 4 of 5 reported outcomes (3 of them inferred with DFT's help), but not the only one that was blocked, Au at bilayer silica. For K on graphene it gave a binding 46% (0.46 eV) stronger, and a height just over 7% lower, than those on graphite, against marks of 25% and 7%. It met our marks on 6 bond lengths in graphene's holes (1.2% off on average; 4 are EXAFS fits of N-doped carbon powders) and on adatoms' sites and magnetism (5 of 6 right, but not Co's site).", "known_errors": "The search can miss a lower path or minimum. A second one, with other random starts and twice the effort, moved 5 of 58 random cases' barriers by over 0.1 eV: one down by 0.4 eV (53%), and four up by 8 to 14%. Another learned potential led DFT to a barrier over 0.1 eV lower in 2 of 27 (by 4 to 5%), and to such a deeper minimum in 1 of 28 (by 7% of its binding). Cells about twice as large moved 10 barriers by 0.05 eV on average (1.5% of their mean, but 45% of the smallest), and their binding energies by up to 7%, though the cases that depend most on the k-mesh weren't among them. In 4 cases VASP, on the same structures, differed by up to 0.02 eV in the barrier (at most 8%) and up to 0.13 eV in the binding energy (29% of that one).", "definitions": "A minimum counts if the guest has pulled none of the sheet's atoms from its place and lies within 3.5 Å of the defect's axis, or else only where no other was found. A landing is the lowest such one that an atom dropped from that side relaxed into, which can lie within the sheet, or at which the proposed paths stopped at over 2.0 Å from the middle on that side, if the way from there has the same top. A barrier is the path's top over that landing, so it leaves out the energy to get away again afterwards. The binding energy is the free atom's and the empty sheet's, less that of the deepest minimum that counts, which needn't lie on the path. A height is over the sheet's middle plane, as that lies about the atom. The solid metal is antiferromagnetic bcc Cr. An atom is out of its place if it has lost over half of its bonds or, except at a landing, if the guest has taken its site. Such exchanges weren't searched for, and can lie much deeper.", "empty_sheet": {"cell": "Sn16S31", "unstrained_lattice_constant_A": 3.655, "faces_are_alike": false, "widest_straight_channel_radius_to_the_nuclei_A": 1.97, "cell_moment_muB": {"r²SCAN+rVV10": 0.0, "HSE06+rVV10": 0.0, "rev-vdW-DF2": 0.0, "RPBE": 0.0}, "highest_filled_and_lowest_empty_level_from_the_upper_vacuum_eV": {"r²SCAN+rVV10": [-6.21, -5.1], "HSE06+rVV10": [-6.47, -4.92]}, "about": "This is the lowest form that was found from starts near the plain cut. One whose atoms have hopped to other sites could be lower.", "largest_move_as_the_opening_relaxed_A": 0.54}, "free_atom_moment_muB": {"r²SCAN+rVV10": 6.0, "HSE06+rVV10": 6.0, "rev-vdW-DF2": 6.0, "RPBE": 6.0}, "outcome": "A trap lies on the path, out of which the atom has to climb about 1.4 eV in r²SCAN+rVV10, more than the barrier from above. On the way from below the atom meets a trap, out of which it has to climb about 2.3 eV in r²SCAN+rVV10, more than the barrier from that side.", "energies": {"barrier_from_above_eV": {"r²SCAN+rVV10": 0.93, "HSE06+rVV10": 1.25, "rev-vdW-DF2": 0.37, "RPBE": 0.28}, "barrier_from_below_eV": {"r²SCAN+rVV10": 1.17, "HSE06+rVV10": 1.68, "rev-vdW-DF2": 0.73, "RPBE": 0.73}, "binding_energy_eV": {"r²SCAN+rVV10": 4.21, "HSE06+rVV10": 3.61, "rev-vdW-DF2": 4.69, "RPBE": 3.93}, "top_over_the_free_atom_eV": {"r²SCAN+rVV10": -2.0, "HSE06+rVV10": -1.36, "rev-vdW-DF2": -2.76, "RPBE": -2.08}, "top_over_the_deepest_minimum_eV": {"r²SCAN+rVV10": 2.21, "HSE06+rVV10": 2.25, "rev-vdW-DF2": 1.92, "RPBE": 1.85}, "deepest_minimum_over_the_solid_metal_eV": {"r²SCAN+rVV10": -0.46}, "top_over_the_solid_metal_eV": {"r²SCAN+rVV10": 1.75}, "deepest_minimum_over_an_adatom_on_the_perfect_sheet_eV": {"r²SCAN+rVV10": -1.01, "HSE06+rVV10": -0.81, "rev-vdW-DF2": -1.09, "RPBE": -1.0}, "top_over_an_adatom_on_the_perfect_sheet_eV": {"r²SCAN+rVV10": 1.2, "HSE06+rVV10": 1.44, "rev-vdW-DF2": 0.84, "RPBE": 0.84}}, "agreement": {"barrier_from_above": "The 4 functionals span 0.97 eV (104% of r²SCAN+rVV10's value), and agree on the sign.", "binding_energy": "The 4 functionals span 1.08 eV (26% of r²SCAN+rVV10's value), and agree on the sign.", "top_over_the_free_atom": "The 4 functionals span 1.40 eV (70% of r²SCAN+rVV10's value), and agree on the sign."}, "landing_from_above": {"height_A": 0.87, "nearest_neighbours_A": {"S": [2.32, 2.33, 2.33], "Sn": [2.56, 2.56, 2.72]}, "guest_hirshfeld_moment_muB": 2.8, "guest_bader_charge_e": 1.04, "sheet_bonds_opened": ["S–Sn from 2.70 to 3.20 Å", "S–Sn from 2.57 to 3.20 Å"], "sheet_bonds_made": ["S–Sn from 2.90 to 2.49 Å"], "largest_move_of_a_sheet_atom_A": 0.63, "cell_moment_muB": {"r²SCAN+rVV10": 2.0, "HSE06+rVV10": 2.0, "rev-vdW-DF2": 2.0, "RPBE": 2.0}, "highest_filled_and_lowest_empty_level_from_the_upper_vacuum_eV": {"r²SCAN+rVV10": [-5.7, -5.28], "HSE06+rVV10": [-5.85, -5.12]}}, "landing_from_below": {"height_A": -2.03, "nearest_neighbours_A": {"S": [2.3, 2.3, 2.46, 2.49], "Sn": [2.77]}, "guest_hirshfeld_moment_muB": 3.49, "guest_bader_charge_e": 1.16, "sheet_bonds_opened": ["S–Sn from 2.63 to 3.27 Å"], "largest_move_of_a_sheet_atom_A": 0.89, "cell_moment_muB": {"r²SCAN+rVV10": 4.0, "HSE06+rVV10": 4.0, "rev-vdW-DF2": 4.0, "RPBE": 4.0}, "highest_filled_and_lowest_empty_level_from_the_upper_vacuum_eV": {"r²SCAN+rVV10": [-5.61, -4.98], "HSE06+rVV10": [-5.76, -4.79]}}, "deepest_minimum": {"height_A": -1.09, "nearest_neighbours_A": {"S": [2.29, 2.31, 2.32], "Sn": [2.6, 2.6, 2.61]}, "guest_hirshfeld_moment_muB": 2.3, "guest_bader_charge_e": 1.02, "sheet_bonds_opened": ["S–Sn from 2.55 to 3.09 Å", "S–Sn from 2.44 to 2.97 Å"], "largest_move_of_a_sheet_atom_A": 0.63, "cell_moment_muB": {"r²SCAN+rVV10": 2.0, "HSE06+rVV10": 2.0, "rev-vdW-DF2": 2.0, "RPBE": 2.0}, "highest_filled_and_lowest_empty_level_from_the_upper_vacuum_eV": {"r²SCAN+rVV10": [-5.87, -5.43], "HSE06+rVV10": [-6.34, -5.25]}}, "top_of_the_path": {"height_A": 0.63, "nearest_neighbours_A": {"S": [2.24, 2.3, 2.3], "Sn": [2.55, 2.58, 2.97]}, "guest_hirshfeld_moment_muB": 2.42, "guest_bader_charge_e": 1.03, "sheet_bonds_opened": ["S–Sn from 2.55 to 4.73 Å", "S–Sn from 2.45 to 4.32 Å", "S–Sn from 2.56 to 3.39 Å"], "sheet_bonds_made": ["S–Sn from 2.90 to 2.46 Å"], "largest_move_of_a_sheet_atom_A": 2.54, "cell_moment_muB": {"r²SCAN+rVV10": 2.0, "HSE06+rVV10": 2.0, "rev-vdW-DF2": 2.0, "RPBE": 2.0}, "highest_filled_and_lowest_empty_level_from_the_upper_vacuum_eV": {"r²SCAN+rVV10": [-5.46, -5.07], "HSE06+rVV10": [-5.56, -4.9]}, "energy_of_bending_the_sheet_alone_eV": 2.98}, "lower_minimum_with_an_atom_of_the_sheet_out_of_its_place": {"under_the_deepest_that_counts_eV": 0.35, "height_A": -0.24, "from_the_axis_A": 2.26, "nearest_neighbours_A": {"S": [2.39, 2.42, 2.44, 2.45, 2.48], "Sn": [2.86]}, "sheet_bonds_opened": ["S–Sn from 2.55 to 4.27 Å", "S–Sn from 2.44 to 4.19 Å", "S–Sn from 2.45 to 5.01 Å"]}, "path": {"about": "From above to below, in r²SCAN+rVV10, without the finer mesh. Energies count from the landing from above, and the images' include the smearing's entropy.", "steps": [{"minimum_eV": 0.0, "height_A": 0.87, "nearest_neighbours_A": {"S": [2.32, 2.33, 2.33], "Sn": [2.56, 2.56, 2.72]}}, {"hop": "climbed", "top_eV": 0.47, "images_height_A": [0.87, 1.65, 1.91, 1.98, 1.99, 1.91, 1.65, 0.87], "images_eV": [0.0, 0.11, 0.47, 0.08, 0.08, 0.47, 0.12, 0.0], "images_cell_moment_muB": [2.0, 4.0, 4.0, 4.0, 4.0, 4.0, 4.0, 4.0], "its_dips_relaxed": [{"minimum_eV": -0.11, "height_A": 2.16, "nearest_neighbours_A": {"S": [2.28, 2.29], "Sn": [2.6]}}]}, {"minimum_eV": 0.0, "height_A": 0.87, "nearest_neighbours_A": {"S": [2.33, 2.33, 2.33], "Sn": [2.56, 2.56, 2.69]}}, {"hop": "climbed", "top_eV": 0.83, "images_height_A": [0.87, 0.86, 0.86, 0.77, 0.77, 0.63, 0.41, 0.66], "images_eV": [0.0, 0.14, 0.46, 0.66, 0.72, 0.83, 0.66, 0.53], "images_cell_moment_muB": [4.0, 2.0, 2.0, 2.0, 2.0, 2.0, 2.0, 2.0]}, {"minimum_eV": 0.53, "height_A": 0.66, "nearest_neighbours_A": {"S": [2.27, 2.33, 2.38, 2.39], "Sn": [2.56, 2.84]}}, {"hop": "climbed", "top_eV": 0.68, "images_height_A": [0.66, 0.29, -0.3, -0.39, -0.38, -0.29, -0.22, -0.24, -0.24], "images_eV": [0.53, 0.68, 0.02, -0.5, -0.88, -1.12, -1.49, -1.43, -1.51], "images_cell_moment_muB": [2.0, 2.0, 4.0, 4.0, 4.0, 4.0, 4.0, 2.0, 4.0], "its_dips_relaxed": [{"minimum_eV": -1.51, "height_A": -0.24, "nearest_neighbours_A": {"S": [2.39, 2.42, 2.43, 2.45, 2.48], "Sn": [2.86]}}]}, {"minimum_eV": -1.51, "height_A": -0.24, "nearest_neighbours_A": {"S": [2.39, 2.42, 2.44, 2.45, 2.48], "Sn": [2.86]}}, {"hop": "climbed", "top_eV": -0.5, "images_height_A": [-0.24, -0.55, -0.97, -1.94, -2.13], "images_eV": [-1.51, -0.99, -0.67, -0.5, -0.62], "images_cell_moment_muB": [4.0, 4.0, 4.0, 4.0, 4.0]}, {"minimum_eV": -0.62, "height_A": -2.13, "nearest_neighbours_A": {"S": [2.26, 2.3, 2.32], "Sn": [2.7]}}, {"hop": "climbed", "top_eV": -0.08, "images_height_A": [-2.13, -2.14, -1.94, -1.1, -1.5, -2.03, -2.06, -2.03], "images_eV": [-0.62, -0.24, -0.24, -0.82, -0.37, -0.36, -0.08, -0.31], "images_cell_moment_muB": [4.0, 4.0, 4.0, 4.0, 4.0, 4.0, 4.0, 4.0], "its_dips_relaxed": [{"minimum_eV": -1.17, "height_A": -1.09, "nearest_neighbours_A": {"S": [2.29, 2.31, 2.32], "Sn": [2.6, 2.6, 2.61]}}]}, {"minimum_eV": -0.31, "height_A": -2.03, "nearest_neighbours_A": {"S": [2.3, 2.3, 2.46, 2.49], "Sn": [2.77]}}], "crosses_this_far_from_the_axis_A": 2.3}, "structures": {"about": "Cartesian positions in Å, from r²SCAN+rVV10, of the guest and of 24 of the sheet's atoms about its way.", "cell": [[14.62, 0.0, 0.0], [-7.31, 12.662, 0.0], [0.0, 0.0, 17.0]], "empty": ["Sn -1.66 0.96 0.51", "S -1.89 -1.12 -1.50", "S -1.78 3.39 1.67", "S -3.45 1.99 -1.14", "Sn 1.84 -5.31 -0.04", "Sn -0.08 -2.30 -0.35", "S 1.70 -3.05 1.30", "S 0.00 -4.39 -1.63", "Sn 1.95 1.22 -0.35", "S 3.49 0.05 1.30", "S 1.73 -1.00 -1.58", "Sn -0.02 4.22 0.03", "S 1.86 3.09 1.40", "S 0.03 2.20 -1.50", "Sn 3.62 -2.09 -0.10", "S 5.41 -3.13 1.43", "S 3.64 -4.22 -1.51", "Sn 5.52 1.06 -0.05", "S 5.47 -1.04 -1.51", "Sn 3.67 4.26 -0.01", "S 3.81 2.20 -1.63", "S -3.83 -0.15 1.67", "Sn -3.67 -2.10 0.03", "S -1.75 -3.16 1.40"], "landing_from_above": ["Cr 0.00 2.08 0.95", "Sn -1.99 0.78 0.00", "S -1.93 -1.12 -1.60", "S -1.71 3.51 1.64", "S -3.63 2.06 -1.36", "Sn 1.84 -5.32 0.00", "Sn 0.00 -2.21 -0.15", "S 1.86 -3.19 1.43", "S 0.00 -4.32 -1.51", "Sn 1.99 0.78 0.00", "S 3.77 -0.14 1.53", "S 1.93 -1.12 -1.60", "Sn 0.00 4.57 -0.15", "S 1.71 3.51 1.65", "S 0.00 2.39 -1.35", "Sn 3.69 -2.17 -0.04", "S 5.49 -3.17 1.43", "S 3.63 -4.23 -1.52", "Sn 5.51 1.03 0.05", "S 5.48 -1.04 -1.49", "Sn 3.62 4.20 0.09", "S 3.63 2.07 -1.36", "S -3.78 -0.14 1.53", "Sn -3.69 -2.17 -0.04", "S -1.86 -3.19 1.43"], "landing_from_below": ["Cr -1.18 0.68 -1.61", "Sn -1.71 0.98 1.09", "S -2.08 -1.44 -1.66", "S -1.81 3.40 1.81", "S -3.26 1.88 -1.05", "Sn 1.87 -5.32 -0.12", "Sn -0.13 -2.40 -0.39", "S 1.64 -3.12 1.19", "S -0.02 -4.47 -1.68", "Sn 2.02 1.31 -0.39", "S 3.52 0.14 1.19", "S 0.97 -0.56 -1.69", "Sn 0.02 4.31 0.15", "S 1.85 3.09 1.43", "S 0.21 2.52 -1.66", "Sn 3.60 -2.08 -0.48", "S 5.30 -3.06 1.27", "S 3.67 -4.54 -1.69", "Sn 5.54 1.04 -0.12", "S 5.76 -0.91 -1.69", "Sn 3.71 4.27 0.01", "S 3.86 2.26 -1.68", "S -3.84 -0.13 1.81", "Sn -3.72 -2.17 0.15", "S -1.75 -3.15 1.43"], "deepest_minimum": ["Cr 0.00 0.04 -1.08", "Sn -1.94 1.12 0.27", "S -1.82 -1.22 -1.75", "S -1.81 3.27 1.55", "S -3.61 2.08 -1.36", "Sn 1.84 -5.30 0.02", "Sn 0.00 -2.24 0.18", "S 1.91 -3.17 1.51", "S 0.00 -4.21 -1.38", "Sn 1.94 1.12 0.27", "S 3.74 -0.08 1.52", "S 1.82 -1.21 -1.75", "Sn 0.00 4.22 -0.05", "S 1.81 3.27 1.55", "S 0.00 2.25 -1.67", "Sn 3.63 -2.09 -0.12", "S 5.47 -3.15 1.38", "S 3.63 -4.24 -1.50", "Sn 5.51 1.06 0.01", "S 5.49 -1.02 -1.51", "Sn 3.67 4.24 0.03", "S 3.61 2.09 -1.36", "S -3.74 -0.08 1.52", "Sn -3.63 -2.09 -0.11", "S -1.91 -3.17 1.51"], "top_of_the_path": ["Cr 2.01 -1.04 0.29", "Sn -2.00 1.13 -0.11", "S -2.01 -0.94 -1.67", "S -1.93 3.13 1.59", "S -3.68 2.20 -1.52", "Sn 1.83 -5.20 -0.11", "Sn -0.20 -2.14 -0.46", "S 1.97 -3.10 1.31", "S -0.06 -4.28 -1.66", "Sn 1.23 1.20 2.08", "S 3.54 0.09 1.58", "S 1.95 -1.18 -1.95", "Sn 0.04 4.18 0.34", "S 1.94 3.59 1.98", "S 0.38 1.60 -0.50", "Sn 3.95 -2.30 -0.78", "S 5.45 -3.13 1.18", "S 3.78 -4.52 -1.78", "Sn 5.37 1.11 -0.05", "S 5.71 -0.93 -1.74", "Sn 3.68 4.15 0.06", "S 3.62 2.17 -1.38", "S -3.61 0.00 1.41", "Sn -3.70 -2.14 -0.11", "S -1.82 -3.11 1.29"]}, "run_times": ["relaxation with r²SCAN+rVV10 in our DFT code (3 atoms): 7 s on 8 vCPUs (AMD EPYC).", "starting structures, relaxed by the learned potential PET-MAD-S 1.6 (47 atoms): 28 s on 4 vCPUs (AMD EPYC).", "r²SCAN+rVV10 relaxations in our DFT code, with searches for lower electronic states, 29 runs (47 to 48 atoms): 24 to 682 s each on 16 vCPUs (AMD EPYC, AMD EPYC 9755, Intel Xeon).", "a search for resting places and paths, by the learned potential PET-MAD-S 1.6 (48 atoms): 871 s on 8 vCPUs (Intel Xeon).", "r²SCAN+rVV10 climbing elastic band in our DFT code, with a search for lower electronic states at its top, 5 runs (48 atoms): 361 to 1,659 s each on 16 vCPUs (AMD EPYC, Intel Xeon).", "single points in our DFT code, with searches for lower electronic states, by r²SCAN+rVV10, rev-vdW-DF2, RPBE, 6 runs (1 to 48 atoms): 35 to 432 s each on 16 vCPUs (AMD EPYC, Intel Xeon).", "HSE06+rVV10 single point in our DFT code, started from r²SCAN+rVV10's, with searches for lower electronic states, 4 runs (48 atoms): 284 to 830 s each on 16 vCPUs (AMD EPYC, Intel Xeon).", "single points in our DFT code, with searches for lower electronic states, by r²SCAN+rVV10 (47 atoms): 44 s on 16 vCPUs (Intel Xeon).", "HSE06+rVV10 single point in our DFT code, started from r²SCAN+rVV10's, with searches for lower electronic states, 2 runs (1 to 47 atoms): 17 to 25 s each on one H200.", "r²SCAN+rVV10 relaxation of the solid metal in our DFT code (2 atoms): 10 s on 8 vCPUs (AMD EPYC)."]}